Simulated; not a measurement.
{"formula": "InPO4", "space_group": "Cmcm", "property": "vacancy", "of": {"defect": "O vacancy", "site": ["O", "8f", 0, 0.2537, 0.0609], "charge": 0}, "method": {"name": "r²SCAN supercell, relaxed in a fixed cell", "program": "dft", "known_error": "In 25 pure metals the vacancy's energy was 0.3 eV from the measured one on average and up to 1.1 eV off, and O's in twelve oxides 0.8 eV and up to 1.9; no alloy or metallic compound was checked, and of magnetic compounds only two oxides, whose O vacancies were 0.3 and 0.9 eV too high."}, "notes": ["It is in a supercell of 96 atoms that repeats every 10.7 Å.", "In the compound the chemical potential of O is at most its element's, and wherever it is lower, the vacancy costs less by as much.", "Only the neutral defect was calculated, though in a crystal with a gap a charged one may cost less.", "An element's sites are numbered in the order in which the structure lists them.", "The remaining notes are on the crystal's structure and ground state.", "The gap in r²SCAN is typically 20 to 30% too narrow, by our tests."], "structure": {"cell": {"a": 5.334, "b": 8.029, "c": 6.813}, "sites": [["In", "4a", 0, 0, 0], ["P", "4c", 0, 0.3528, 0.25], ["O", "8f", 0, 0.2537, 0.0609], ["O", "8g", 0.239, 0.4666, 0.25]], "relaxed_in": "r²SCAN", "starting_structure": "a measured one from the Crystallography Open Database"}, "values": {"formation_energy_with_its_atom_put_in_its_element_eV": 4.26, "the_same_with_no_atom_moved_eV": 4.78, "element_as": "O₂ molecules", "change_of_net_moment_muB": 0.0}, "ground_state": {"method": "r²SCAN", "program": "dft", "energy_above_hull_meV_per_atom": 0, "magnetic_order": "none"}, "notes_on_the_results": {"notes": ["Of the sites that DFT relaxed, the cheapest is O1.", "Relaxing moves the nearest atom, P, by 0.19 Å inwards. The only distance that shortens by 0.4 Å or more, to under 3.6 Å, is In–P, from 3.31 to 2.81 Å.", "The crystal's gap in r²SCAN is 3.31 eV, and the vacancy leaves 2.0 electrons in it, about 0.3 eV above the valence band.", "A learned potential (PET-OMat) gave DFT its first guesses, and found no other low minimum by pushing the atoms around this vacancy. Also relaxed: O2, 0.94 eV higher (its largest move is P's 0.19 Å and its highest filled level lies about 0.8 eV above the valence band)."]}, "run_times": {"this_property": ["The learned potential PET-OMat, relaxations of a supercell with a vacancy (95 atoms, 2 defect positions): 1.7 min on 16 vCPUs (AMD EPYC).", "r²SCAN relaxation in a fixed cell, 3 runs (8 k-points): from 28 s (95 atoms, 6 steps) to 43 s (95 atoms, 7 steps) on 16 vCPUs (AMD EPYC), summing to 1.7 min.", "r²SCAN single point, 7 runs (95 atoms): from 18 s (8 k-points) to 41 s (8 k-points, spin-polarised) on 16 vCPUs (AMD EPYC), summing to 3.6 min.", "r²SCAN single point, 2 runs (12 atoms): 7 s (64 k-points) and 8 s (128 k-points) on 4 vCPUs (AMD EPYC).", "Together these used 1.9 vCPU-hours.", "Its runs, timed or not, include those on the perfect crystal, but not any shared ones behind its element's energy."]}}